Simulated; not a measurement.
{"formula": "ZnMn2O4", "space_group": "I4_1/amd", "property": "lattice thermal conductivity", "of": {"temperature_K": 300}, "method": {"name": "the phonons' Boltzmann equation with three-phonon, four-phonon and isotope scattering but none by spins, and wave-like tunnelling between branches, on forces from r²SCAN+U", "program": "The DFT code, phono3py 4.13 and FourPhonon 1.3, with our own scripts for the force constants", "known_error": "In our test of r²SCAN near 300 K on 44 crystals that are bonded in three dimensions, it lay typically 13% above single crystals' measured values and 50% above polycrystals', and one in ten was off by a factor of 2. None of those was a metal or a magnet, or held hydrogen."}, "notes": ["The crystal is taken as perfectly ordered, and any mixing of its elements on one kind of site, as in a solid solution, would usually lower the conductivity, and greatly if their masses differ widely.", "The conductivity is a mean over directions, for the perfect lattice as it is at 0 K, whether or not that survives to this temperature.", "The force constants were fitted to the forces in 72 randomly displaced supercells, with Born charges found by perturbation theory with PBEsol+U, on the crystal as relaxed in that, with a U of 3.9 eV on Mn.", "The strongest bonds set the cubic forces' share, which says little of a loosely held atom.", "The carriers' medians are weighted by the heat that each mode carries, and that of the free path needn't be the product of the other two. These medians follow whichever modes still carry the heat, so more scattering can raise them.", "Branches are counted from the lowest at each wavevector.", "The phonons' mesh has 490 wavevectors, and a listed mode's share of the heat is that of all its equivalent wavevectors together. The modes nearest Γ also stand for the longer waves that the mesh misses, so their shares, and those of the lowest frequencies, depend on the mesh.", "Tunnelling between branches is in the conductivity, and is left out of the shares of the heat and of the medians.", "The grains' walls are taken to scatter every phonon. The values by axis within one grain have the bulk crystal's tunnelling.", "The heat capacity and the diffusivity too are the vibrations' alone.", "Wavevectors q are in the reciprocal axes of the conventional cell.", "The remaining notes are on the crystal's structure and ground state.", "In our tests on oxides, the gap in r²SCAN with a U missed measured ones by 0.5 eV on average, and was about as often too wide as too narrow.", "r²SCAN+U can choose the wrong magnetic order, or give one to a crystal that really has none."], "caution": "The crystal's structure or ground state is in some doubt; see the notes after the results.", "values": {"conductivity_W_per_m_K": 20, "conductivity_by_axis_W_per_m_K": {"a": 22, "b": 22, "c": 14}, "isotopically_pure_conductivity_W_per_m_K": 20, "conductivity_in_100_nm_grains_W_per_m_K": 9.5, "conductivity_by_axis_within_one_100_nm_grain_W_per_m_K": {"a": 11, "b": 11, "c": 5.7}, "frequency_below_which_heat_is_carried_in_100_nm_grains_cm-1": {"50%": 98, "90%": 330}, "percent_of_heat_by_the_lowest_three_branches_in_100_nm_grains": 67, "lattice_thermal_diffusivity_mm2_per_s": 6.7, "isochoric_heat_capacity_MJ_per_m3_K": 2.92, "heat_carriers": {"median_free_path_nm": 120, "median_speed_km_per_s": 3.4, "median_lifetime_ps": 28, "percent_of_heat_capacity_that_carries_half_the_heat": 0.77}, "frequency_below_which_heat_is_carried_cm-1": {"50%": 73, "90%": 225}, "percent_of_heat_by_frequency_cm-1": {"0 to 50": 23, "50 to 100": 51, "100 to 150": 12, "150 to 200": 2, "200 to 250": 2, "250 to 300": 3, "300 to 350": 2, "over 350": 4}, "percent_of_heat_by_branch": {"1": 29, "2": 35, "3": 19, "4": 2, "5": 1, "6": 0, "7 to 42": 13}, "modes_that_carry_the_most_heat": [{"branch": 3, "at": "q = (1/7, 0, 0)", "equivalent_wavevectors": 4, "frequency_cm-1": 62, "speed_km_per_s": 7.0, "lifetime_ps": 56, "percent_of_heat": 6.3}, {"branch": 1, "at": "q = (1/7, 0, 0)", "equivalent_wavevectors": 4, "frequency_cm-1": 23, "speed_km_per_s": 2.9, "lifetime_ps": 240, "percent_of_heat": 4.5}, {"branch": 1, "at": "q = (1/7, 0, 1/5)", "equivalent_wavevectors": 8, "frequency_cm-1": 35, "speed_km_per_s": 3.2, "lifetime_ps": 120, "percent_of_heat": 4.4}, {"branch": 2, "at": "q = (1/7, 0, 0)", "equivalent_wavevectors": 4, "frequency_cm-1": 29, "speed_km_per_s": 3.5, "lifetime_ps": 140, "percent_of_heat": 4.1}, {"branch": 3, "at": "q = (1/7, 0, 1/5)", "equivalent_wavevectors": 8, "frequency_cm-1": 76, "speed_km_per_s": 6.6, "lifetime_ps": 25, "percent_of_heat": 4.0}, {"branch": 2, "at": "q = (1/7, 1/7, 1/5)", "equivalent_wavevectors": 8, "frequency_cm-1": 58, "speed_km_per_s": 4.0, "lifetime_ps": 64, "percent_of_heat": 3.4}, {"branch": 2, "at": "q = (2/7, 1/7, 1/5)", "equivalent_wavevectors": 16, "frequency_cm-1": 75, "speed_km_per_s": 4.0, "lifetime_ps": 32, "percent_of_heat": 2.8}, {"branch": 1, "at": "q = (0, 0, 1/5)", "equivalent_wavevectors": 2, "frequency_cm-1": 26, "speed_km_per_s": 3.6, "lifetime_ps": 200, "percent_of_heat": 2.4}], "heat_capacity_weighted_anharmonic_linewidth_percent_of_frequency": 1.4, "cubic_forces_at_classical_thermal_displacements_percent_of_harmonic": 17, "four_phonon_percent_of_heat_carrying_phonons_scattering": 5, "tunnelling_percent_of_conductivity": 3}, "structure": {"origin_choice": 2, "cell": {"a": 5.721, "c": 9.265}, "sites": [["Zn", "4a", 0, 0.75, 0.125], ["Mn", "8d", 0, 0, 0.5], ["O", "16h", 0, 0.0237, 0.2546]], "relaxed_in": "r²SCAN+U (U = 1.7 eV on Mn)", "starting_structure": "a measured one from the Crystallography Open Database"}, "ground_state": {"method": "r²SCAN+U", "program": "dft", "energy_above_hull_meV_per_atom": 0, "magnetic_order": "antiferromagnetic"}, "notes_on_the_results": {"notes": ["The forces are those of the antiferromagnetic state that was calculated, at 0 K. Its spins or orbitals then have less symmetry than the crystal, so the fit averages the force constants over their domains, and misses the harmonic forces by 2.3%. Heat that the spins carry is left out, and so is their scattering of phonons. That scattering would lower the lattice's part, above all where the spins are disordered. In our test at 300 K, MnF₂, MnO and MnTe, and NiO and Fe₂O₃ with a U, came out at 0.7 to 1.4 times their measured conductivities, but Cr₂O₃ at 3.4 times.", "The conductivity would be 5% higher without four-phonon scattering, and unchanged in the relaxation-time approximation.", "Our own correction for the longest sound waves, which phono3py's mesh samples poorly, gives 16% of the conductivity.", "Tunnelling isn't calculated again for the mean values without four-phonon scattering, with one isotope of each element and in grains, but is held at 0.51 W/(m K).", "By the fitted force constants, the lowest optical mode at Γ is 129 cm⁻¹, with 71% of its kinetic energy on Mn, 17% on O and 12% on Zn; and the lowest mode of the waves that double the cell, at q = (1/2, 0, 1/2), is 90 cm⁻¹, with 51% of its kinetic energy on Mn, 27% on Zn and 22% on O.", "A separate calculation of its harmonic spectrum, by frozen waves, found no imaginary mode at its own wavevectors.", "The remaining notes are on the crystal's structure and ground state.", "In its magnetic order, a distortion strains the crystal by up to 0.4%, which is averaged out in the structure that is given."]}, "run_times": {"this_property": ["Drawing of randomly displaced supercells: 2 s on 4 vCPUs (Intel Xeon).", "r²SCAN+U single point, 76 runs (spin-polarised): from 18 s (42 atoms, 12 k-points) to 66 s (70 atoms, 16 k-points) on 16 vCPUs (AMD EPYC), summing to 47 min.", "PBEsol+U single point, 4 runs (14 atoms, spin-polarised): from 9 s (32 k-points, light settings) to 17 s (4×4×4 k-mesh) on 4 vCPUs (Intel Xeon), summing to 51 s.", "PBEsol+U single point (14 atoms, 245 k-points, spin-polarised): 6 s on 16 vCPUs (AMD EPYC).", "PBEsol+U search for the lowest filling of the orbitals, 2 runs (14 atoms, 16 k-points, spin-polarised, light settings): 7 to 8 s each on 4 vCPUs (Intel Xeon).", "PBEsol+U relaxation (14 atoms, 4×4×4 k-mesh, spin-polarised, 5 steps): 7 s on 16 vCPUs (AMD EPYC).", "PBEsol+U single point with band energies, 3 runs (14 atoms, 245 k-points, spin-polarised): from 7 s (bands at 45 k-points) to 20 s (bands at 138 k-points) on 16 vCPUs, summing to 39 s.", "PBEsol+U DFPT permittivity and Born charges with their ground state (14 atoms, 144 k-points, 288-point k-mesh for the field's response in a reduced basis, spin-polarised): 1.9 min on 16 vCPUs (AMD EPYC).", "phono3py and FourPhonon, phonon Boltzmann transport with three-phonon scattering and randomly sampled four-phonon processes, after a fit of force constants to given forces (14 atoms, 490 three-phonon q-points): 2.7 min on 16 vCPUs (Intel Xeon).", "Together these used 14 vCPU-hours."]}}